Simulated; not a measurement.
{"formula": "CsMnF3", "space_group": "Pm-3m", "property": "a calculation that gave no result", "of": {"calculation": "magnetocrystalline anisotropy", "settings": {"functional": "r2SCAN", "self-consistent": false}}, "method": {"name": "magnetocrystalline anisotropy, for the crystal as relaxed in r²SCAN+U (U = 1.7 eV on Mn)", "program": "dft"}, "notes": ["The remaining notes are on the crystal's structure and ground state.", "In our tests on five chlorides and bromides, the gap in r²SCAN with a U was up to 1.5 eV too narrow. We have tested no fluoride, whose gap may be several eV too narrow.", "r²SCAN+U can choose the wrong magnetic order, or give one to a crystal that really has none."], "structure": {"cell": {"a": 4.333}, "sites": [["Cs", "1a", 0, 0, 0], ["Mn", "1b", 0.5, 0.5, 0.5], ["F", "3c", 0, 0.5, 0.5]], "relaxed_in": "r²SCAN+U (U = 1.7 eV on Mn)", "starting_structure": "a calculated one from the Materials Cloud three-dimensional crystals database, as copied in the data set Massive Atomic Diversity"}, "ground_state": {"method": "r²SCAN+U", "program": "dft", "energy_above_hull_meV_per_atom": 0, "magnetic_order": "antiferromagnetic"}, "notes_on_the_results": {"notes": ["It gave no orbital moments. Spin–orbit coupling is added to the collinear state by second variation. In r²SCAN the spin moments within atomic spheres are Mn ±4.28 μB. This calculation leaves out the U, so its moments and gap differ from the ground state's. Without spin–orbit coupling, and on a rough k-mesh, the gap is about 4.4 eV. The crystal and its order are cubic, so to second order in the coupling no direction is favoured. The fourth-order constant that is left isn't calculated. Orbital moments within atomic spheres are all under 0.002 μB. The finest k-mesh has 64 points, with 97 empty bands and a smearing of 0.05 eV."]}, "run_times": {"this_calculation": ["r²SCAN single point with force-theorem magnetic anisotropy (10 atoms, 4×4×4 k-mesh, spin-polarised): 22 s on 4 vCPUs (AMD EPYC)."]}}